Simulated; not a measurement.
{"series": "Se on O in In₂O₃", "what_changes": "the dopant's concentration, and with it the shape of its ordered array", "about": "These values are gathered from the members' own records, and the series may have further members that aren't given here. A pair of members is compared in the methods that have both. The methods disagree on it if two put it in opposite orders, each by more than any stated margin, and it's otherwise too close to tell if one is within that margin. Signs are counted likewise. A percentage is null where the mean size is within the margin. Agreement between methods doesn't show that they're right.", "quantities": [{"quantity": "free electrons for each dopant, with holes negative", "methods_and_checks": ["Plane-wave PAW calculations in VASP 6.6.1 (our patched build) of ordered supercells with the undoped lattice, on r²SCAN's structures (with rVV10 in a layered host), with no spin–orbit coupling. Our own script unfolds their bands onto the host's."], "members": [{"member": "1.04% of the O sites (4.8×10²⁰ cm⁻³)", "note": "In r²SCAN, TASK and LAK other states lie between the host's edges, so the cell's own gap is narrower.", "r²SCAN": 0.0, "TASK": 0.0, "LAK": 0.0}, {"member": "2.08% of the O sites (9.5×10²⁰ cm⁻³)", "note": "In HSE06, r²SCAN, TASK and LAK other states lie between the host's edges, so the cell's own gap is narrower.", "HSE06": 0.0, "r²SCAN": 0.0, "TASK": 0.0, "LAK": 0.0}, {"member": "4.17% of the O sites (1.9×10²¹ cm⁻³)", "note": "In HSE06, r²SCAN, TASK and LAK other states lie between the host's edges, so the cell's own gap is narrower.", "HSE06": 0.0, "r²SCAN": 0.0, "TASK": 0.0, "LAK": 0.0}], "agreement": {"margin": 0.15, "all methods": {"on_each_member's_sign": {"agree": 0, "disagree": 0, "too_close_to_tell": 3}, "on_each_pair's_order": {"agree": 0, "disagree": 0, "too_close_to_tell": 3}}, "TASK against r²SCAN": {"on_each_member's_sign": {"agree": 0, "disagree": 0, "too_close_to_tell": 3}, "on_each_pair's_order": {"agree": 0, "disagree": 0, "too_close_to_tell": 3}, "mean_difference": 0.0, "mean_absolute_difference_as_percent_of_the_mean_size": null, "mean_absolute_difference_in_changes_between_members_as_percent_of_their_mean_size": null}, "LAK against r²SCAN": {"on_each_member's_sign": {"agree": 0, "disagree": 0, "too_close_to_tell": 3}, "on_each_pair's_order": {"agree": 0, "disagree": 0, "too_close_to_tell": 3}, "mean_difference": 0.0, "mean_absolute_difference_as_percent_of_the_mean_size": null, "mean_absolute_difference_in_changes_between_members_as_percent_of_their_mean_size": null}, "HSE06 against r²SCAN": {"on_each_member's_sign": {"agree": 0, "disagree": 0, "too_close_to_tell": 2}, "on_each_pair's_order": {"agree": 0, "disagree": 0, "too_close_to_tell": 1}, "mean_difference": 0.0, "mean_absolute_difference_as_percent_of_the_mean_size": null, "mean_absolute_difference_in_changes_between_members_as_percent_of_their_mean_size": null}}}, {"quantity": "the gap between the cell's own filled and empty bands, at the undoped lattice, in eV", "methods_and_checks": ["Plane-wave PAW calculations in VASP 6.6.1 (our patched build) of ordered supercells with the undoped lattice, on r²SCAN's structures (with rVV10 in a layered host), with no spin–orbit coupling. Our own script unfolds their bands onto the host's. It's over the k-points that were run, and counts the dopant's own bands. It's negative where they overlap, and isn't given where the carriers are clearly free or a band is partly filled. "], "members": [{"member": "1.04% of the O sites (4.8×10²⁰ cm⁻³)", "note": "In r²SCAN, TASK and LAK other states lie between the host's edges, so the cell's own gap is narrower.", "r²SCAN": 1.021, "TASK": 1.964, "LAK": 1.287}, {"member": "2.08% of the O sites (9.5×10²⁰ cm⁻³)", "note": "In HSE06, r²SCAN, TASK and LAK other states lie between the host's edges, so the cell's own gap is narrower.", "HSE06": 1.787, "r²SCAN": 1.024, "TASK": 1.964, "LAK": 1.294}, {"member": "4.17% of the O sites (1.9×10²¹ cm⁻³)", "note": "In HSE06, r²SCAN, TASK and LAK other states lie between the host's edges, so the cell's own gap is narrower.", "HSE06": 1.875, "r²SCAN": 1.104, "TASK": 2.034, "LAK": 1.39}], "agreement": {"margin": 0.01, "all methods": {"on_each_member's_sign": {"agree": 3, "disagree": 0}, "on_each_pair's_order": {"agree": 2, "disagree": 0, "too_close_to_tell": 1}}, "TASK against r²SCAN": {"on_each_member's_sign": {"agree": 3, "disagree": 0}, "on_each_pair's_order": {"agree": 2, "disagree": 0, "too_close_to_tell": 1}, "mean_difference": 0.938, "mean_absolute_difference_as_percent_of_the_mean_size": 89.3, "mean_absolute_difference_in_changes_between_members_as_percent_of_their_mean_size": 15.7}, "LAK against r²SCAN": {"on_each_member's_sign": {"agree": 3, "disagree": 0}, "on_each_pair's_order": {"agree": 2, "disagree": 0, "too_close_to_tell": 1}, "mean_difference": 0.274, "mean_absolute_difference_as_percent_of_the_mean_size": 26.1, "mean_absolute_difference_in_changes_between_members_as_percent_of_their_mean_size": 24.1}, "HSE06 against r²SCAN": {"on_each_member's_sign": {"agree": 2, "disagree": 0}, "on_each_pair's_order": {"agree": 1, "disagree": 0}, "mean_difference": 0.767, "mean_absolute_difference_as_percent_of_the_mean_size": 72.1, "mean_absolute_difference_in_changes_between_members_as_percent_of_their_mean_size": 10.0}}}, {"quantity": "the change in the gap between the host's band edges, at the undoped lattice, in eV", "methods_and_checks": ["Plane-wave PAW calculations in VASP 6.6.1 (our patched build) of ordered supercells with the undoped lattice, on r²SCAN's structures (with rVV10 in a layered host), with no spin–orbit coupling. Our own script unfolds their bands onto the host's. None of these functionals has the carriers' dynamical screening, which narrows a real doped crystal's gap, and only the hybrid has part of their exchange. The gap's narrowing by carriers missed our check: for Si in β-Ga₂O₃ and Zn in GaAs, HSE06 gave only about 12% of that inferred from measurements, and the meta-GGAs about 5%. For 11 isovalent dopants in tetrahedral hosts and In₂O₃, HSE06's change of gap, with the lattice free, always had the measured sign, and a median error of 0.02 eV, or 18% (15 to 34% in the meta-GGAs). It missed our check on the differences between one host's dopants. The array's shape matters. For 147 dopants in two shapes of cell, scaled to one concentration, r²SCAN's change of gap differed by a median of 0.012 eV (28% of it), and for one in ten by over 0.04 eV, or more than its own size. The edges are the host's own, at 0.19 of the way from Γ to H and at Γ, and each is the mean of any states that the dopant splits, at one k-point of the cell. Its own states, a split-off one or another valley may lie further into the gap."], "members": [{"member": "1.04% of the O sites (4.8×10²⁰ cm⁻³)", "note": "In r²SCAN, TASK and LAK other states lie between the host's edges, so the cell's own gap is narrower.", "r²SCAN": 0.052, "TASK": 0.044, "LAK": 0.057}, {"member": "2.08% of the O sites (9.5×10²⁰ cm⁻³)", "note": "In HSE06, r²SCAN, TASK and LAK other states lie between the host's edges, so the cell's own gap is narrower.", "HSE06": 0.075, "r²SCAN": 0.108, "TASK": 0.089, "LAK": 0.117}, {"member": "4.17% of the O sites (1.9×10²¹ cm⁻³)", "note": "In HSE06, r²SCAN, TASK and LAK other states lie between the host's edges, so the cell's own gap is narrower.", "HSE06": 0.218, "r²SCAN": 0.224, "TASK": 0.195, "LAK": 0.245}], "agreement": {"margin": 0.01, "all methods": {"on_each_member's_sign": {"agree": 3, "disagree": 0}, "on_each_pair's_order": {"agree": 3, "disagree": 0}}, "TASK against r²SCAN": {"on_each_member's_sign": {"agree": 3, "disagree": 0}, "on_each_pair's_order": {"agree": 3, "disagree": 0}, "mean_difference": -0.0187, "mean_absolute_difference_as_percent_of_the_mean_size": 14.6, "mean_absolute_difference_in_changes_between_members_as_percent_of_their_mean_size": 12.2}, "LAK against r²SCAN": {"on_each_member's_sign": {"agree": 3, "disagree": 0}, "on_each_pair's_order": {"agree": 3, "disagree": 0}, "mean_difference": 0.0117, "mean_absolute_difference_as_percent_of_the_mean_size": 9.1, "mean_absolute_difference_in_changes_between_members_as_percent_of_their_mean_size": 9.3}, "HSE06 against r²SCAN": {"on_each_member's_sign": {"agree": 2, "disagree": 0}, "on_each_pair's_order": {"agree": 1, "disagree": 0}, "mean_difference": -0.0195, "mean_absolute_difference_as_percent_of_the_mean_size": 11.7, "mean_absolute_difference_in_changes_between_members_as_percent_of_their_mean_size": 23.3}}}, {"quantity": "the change in the gap once the lattice is free, in eV", "methods_and_checks": ["Plane-wave PAW calculations in VASP 6.6.1 (our patched build) of ordered supercells with the undoped lattice, on r²SCAN's structures (with rVV10 in a layered host), with no spin–orbit coupling. Our own script unfolds their bands onto the host's. None of these functionals has the carriers' dynamical screening, which narrows a real doped crystal's gap, and only the hybrid has part of their exchange. The gap's narrowing by carriers missed our check: for Si in β-Ga₂O₃ and Zn in GaAs, HSE06 gave only about 12% of that inferred from measurements, and the meta-GGAs about 5%. For 11 isovalent dopants in tetrahedral hosts and In₂O₃, HSE06's change of gap, with the lattice free, always had the measured sign, and a median error of 0.02 eV, or 18% (15 to 34% in the meta-GGAs). It missed our check on the differences between one host's dopants. The array's shape matters. For 147 dopants in two shapes of cell, scaled to one concentration, r²SCAN's change of gap differed by a median of 0.012 eV (28% of it), and for one in ten by over 0.04 eV, or more than its own size. The edges are the host's own, at 0.19 of the way from Γ to H and at Γ, and each is the mean of any states that the dopant splits, at one k-point of the cell. Its own states, a split-off one or another valley may lie further into the gap. To that is added the undoped host's change of gap, in r²SCAN, under the strain that would free the doped cell."], "members": [{"member": "1.04% of the O sites (4.8×10²⁰ cm⁻³)", "note": "In r²SCAN, TASK and LAK other states lie between the host's edges, so the cell's own gap is narrower.", "r²SCAN": 0.003, "TASK": -0.005, "LAK": 0.008}, {"member": "2.08% of the O sites (9.5×10²⁰ cm⁻³)", "note": "In HSE06, r²SCAN, TASK and LAK other states lie between the host's edges, so the cell's own gap is narrower.", "HSE06": -0.023, "r²SCAN": 0.009, "TASK": -0.01, "LAK": 0.019}, {"member": "4.17% of the O sites (1.9×10²¹ cm⁻³)", "note": "In HSE06, r²SCAN, TASK and LAK other states lie between the host's edges, so the cell's own gap is narrower.", "HSE06": 0.015, "r²SCAN": 0.022, "TASK": -0.008, "LAK": 0.043}], "agreement": {"margin": 0.01, "all methods": {"on_each_member's_sign": {"agree": 0, "disagree": 1, "too_close_to_tell": 2}, "on_each_pair's_order": {"agree": 0, "disagree": 0, "too_close_to_tell": 3}}, "TASK against r²SCAN": {"on_each_member's_sign": {"agree": 0, "disagree": 0, "too_close_to_tell": 3}, "on_each_pair's_order": {"agree": 0, "disagree": 0, "too_close_to_tell": 3}, "mean_difference": -0.019, "mean_absolute_difference_as_percent_of_the_mean_size": 167.6, "mean_absolute_difference_in_changes_between_members_as_percent_of_their_mean_size": 115.8}, "LAK against r²SCAN": {"on_each_member's_sign": {"agree": 1, "disagree": 0, "too_close_to_tell": 2}, "on_each_pair's_order": {"agree": 2, "disagree": 0, "too_close_to_tell": 1}, "mean_difference": 0.012, "mean_absolute_difference_as_percent_of_the_mean_size": 105.9, "mean_absolute_difference_in_changes_between_members_as_percent_of_their_mean_size": 84.2}, "HSE06 against r²SCAN": {"on_each_member's_sign": {"agree": 1, "disagree": 0, "too_close_to_tell": 1}, "on_each_pair's_order": {"agree": 1, "disagree": 0}, "mean_difference": -0.0195, "mean_absolute_difference_as_percent_of_the_mean_size": 125.8, "mean_absolute_difference_in_changes_between_members_as_percent_of_their_mean_size": 192.3}}}, {"quantity": "the lattice's mean linear strain over the dopants' density, in Å³", "methods_and_checks": ["r²SCAN in VASP 6.6.1 (our patched build): the stress of an ordered supercell, relaxed at the undoped lattice, over the host's stiffness. Against measured lattices, for 17 dopants in Si, Ge, diamond, GaAs, GaSb and two oxides, the median error in the strain over the dopants' density was 0.25 Å³, or 9%, with every sign right, which passed our check. In those oxides, Nb's in SrTiO₃ was 1% too large, and Sn's in In₂O₃ 37% too small. It has no layered host."], "members": [{"member": "1.04% of the O sites (4.8×10²⁰ cm⁻³)", "note": "In r²SCAN, TASK and LAK other states lie between the host's edges, so the cell's own gap is narrower.", "r²SCAN": 6.05}, {"member": "2.08% of the O sites (9.5×10²⁰ cm⁻³)", "note": "In HSE06, r²SCAN, TASK and LAK other states lie between the host's edges, so the cell's own gap is narrower.", "r²SCAN": 6.05}, {"member": "4.17% of the O sites (1.9×10²¹ cm⁻³)", "note": "In HSE06, r²SCAN, TASK and LAK other states lie between the host's edges, so the cell's own gap is narrower.", "r²SCAN": 6.23}]}]}